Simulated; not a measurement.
{"formula": "SrFeSbO5", "space_group": "C2/c", "property": "Bader charges", "method": {"name": "r²SCAN+U (U = 2.5 eV on Fe), with Bader's analysis of the density", "program": "our DFT code", "known_error": "In our tests on over 100 crystals, our DFT code's and VASP's mean charges of an element differed by 0.01 e in the median, and by about 0.3 e at most, in perchlorates, where our DFT code's match a calculation with all the electrons."}, "notes": ["A Bader charge is not an oxidation state: in a salt it's usually smaller, and in an alloy it also counts how the atoms share the space.", "Our own script averages the atoms' charges, and gives any maximum of the density on a bond between two like atoms of a non-metal or metalloid to those atoms.", "The values leave out spin–orbit coupling.", "The remaining notes are on the crystal's structure and ground state.", "In our tests on oxides, the gap in r²SCAN with a U missed measured ones by 0.5 eV on average, and was about as often too wide as too narrow.", "r²SCAN+U can choose the wrong magnetic order, or give one to a crystal that really has none."], "structure": {"cell": {"a": 6.887, "b": 9.395, "c": 7.4, "beta": 113.45}, "sites": [["Sr", "4e", 0, 0.3328, 0.25], ["Fe", "4e", 0, 0.6869, 0.25], ["Sb", "4a", 0, 0, 0], ["O", "4e", 0, 0.0696, 0.25], ["O", "8f", 0.0979, 0.1963, 0.5974], ["O", "8f", 0.1994, 0.4416, 0.9185]], "relaxed_in": "r²SCAN+U (U = 2.5 eV on Fe)", "starting_structure": "a calculated one from the Alexandria database"}, "values": {"mean_charges_e": {"Sr": 1.66, "Fe": 1.84, "Sb": 3.11, "O": -1.32}, "mean_basin_volumes_Å3": {"Sr": 16.9, "Fe": 9.8, "Sb": 8.8, "O": 14.9}}, "ground_state": {"method": "r²SCAN+U", "program": "our DFT code", "energy_above_hull_meV_per_atom": 18, "magnetic_order": "antiferromagnetic"}, "run_times": {"this_property": ["Our DFT code, r²SCAN+U single point with Bader charges (32 atoms, 96 k-points, spin-polarised): 62 s on 16 vCPUs (AMD EPYC)."]}}